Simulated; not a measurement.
{"formula": "Ca13Al14", "space_group": "C2/m", "property": "surface energy and work function", "of": {"face": "(0 0 1)", "terminations": ["Al, with CaAl2 at 0.62 Å beneath it as cut", "2 Ca, with Al at 0.21 Å beneath it as cut"]}, "method": {"name": "r²SCAN on a slab", "program": "dft", "known_error": "In our r²SCAN tests, work functions were 0.2 eV too low on average and up to 0.7 (37 faces of 16 crystals), and five elements' mean surface energies within 21% of measurement; compounds' are untested."}, "notes": ["The surface stress is rough: in our test on one face of a metal, it went from 0.8 to 1.9 N/m with the mesh and the thickness.", "The cut breaks 27.7 Ca–Al (3.13 to 3.85 Å), 13.2 Ca–Ca (3.54 to 3.99 Å) and 1.3 Al–Al (2.82 Å) bonds per nm², for the two new faces together.", "The slab's two sides differ, so its energy and stress are their means, and any pair of numbers is in the order of the terminations.", "The slab is bare and stoichiometric. A learned potential (PET-OMat) chose its cut and starting positions, from which r²SCAN relaxed it, with its middle held. A reconstruction may have been missed, and no other thickness was tried."], "structure": {"cell": {"a": 15.452, "b": 9.81, "c": 9.684, "beta": 108.31}, "sites": [["Ca", "2a", 0, 0, 0], ["Ca", "4i", 0.1957, 0, 0.5844], ["Ca", "4i", 0.4963, 0, 0.297], ["Ca", "8j", 0.1381, 0.2182, 0.2736], ["Ca", "8j", 0.1462, 0.2026, 0.8664], ["Al", "4g", 0, 0.3549, 0], ["Al", "4h", 0, 0.2254, 0.5], ["Al", "4i", 0.0018, 0, 0.6568], ["Al", "4i", 0.2598, 0, 0.1566], ["Al", "4i", 0.3406, 0, 0.9327], ["Al", "8j", 0.1579, 0.3657, 0.5832]], "relaxed_in": "r²SCAN", "starting_structure": "a calculated one from the Materials Project", "slab": {"atoms": 54, "thickness_A": 18.4, "surface_cell": {"a": 9.15, "b": 9.15, "gamma": 115.2}}}, "values": {"mean_surface_energy_J_per_m2": 0.84, "work_function_eV": [3.33, 2.91], "mean_tensile_surface_stress_averaged_over_directions_N_per_m": 0.4, "outer_atoms_move_out_from_slab_middle_A": [{"Al": -0.58}, {"Ca": -0.09}]}, "ground_state": {"method": "r²SCAN", "program": "dft", "energy_above_hull_meV_per_atom": 2, "magnetic_order": "none"}, "notes_on_the_results": {"notes": ["Another cut of this face gives 0.89 J/m², as the mean of its two sides."]}, "run_times": {"this_property": ["The learned potential PET-OMat, first guess at the structure, which DFT may not use (27 atoms): 9 s on 4 vCPUs (Intel Xeon).", "The learned potential PET-OMat, screening and relaxations of candidate slabs, 3 runs (at most 112 atoms): from 2.0 min (1 face) to 6.8 min (12 faces) on 16 vCPUs, summing to 11 min.", "r²SCAN relaxation in a fixed cell (81 atoms, 12 k-points, cell with vacuum, 5 steps): 6 s on one H100 GPU.", "r²SCAN relaxation in a fixed cell, 4 runs (cell with vacuum, 5 steps): from 42 s (54 atoms, 16 k-points) to 4.8 min (108 atoms, 8 k-points) on 16 vCPUs, summing to 11 min.", "r²SCAN single point, 9 runs: from 38 s (54 atoms, 36 k-points, cell with vacuum) to 5.9 min (108 atoms, 24 k-points, cell with vacuum) on 16 vCPUs, summing to 17 min.", "r²SCAN single point (27 atoms, 288 k-points): 73 s on 4 vCPUs (AMD EPYC 9R45).", "Together these used 10 vCPU-hours and 6 s of an H100.", "These runs were for 5 cuts of its faces together."]}}